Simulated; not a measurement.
{"formula": "PdAu2", "space_group": "I4/mmm", "property": "Mössbauer parameters", "of": {"nucleus": "197Au"}, "method": {"name": "r²SCAN", "program": "dft", "known_error": "Those of linear gold(I) were 11 to 38% too small, and those of square-planar gold(III) up to 1.9 mm/s off, most of all where the measured one is near zero."}, "notes": ["Spin–orbit coupling is left out, which can move the gradients at and beside Au. In our tests it moved some heavy elements' by next to nothing, and Bi's in Bi₂Se₃ by over half."], "structure": {"cell": {"a": 2.908, "c": 11.79}, "sites": [["Pd", "2a", 0, 0, 0], ["Au", "4e", 0, 0, 0.3372]], "relaxed_in": "r²SCAN", "starting_structure": "a calculated one from the Open Quantum Materials Database"}, "values": {"sites": {"Au": {"isomer_shift_mm_per_s": null, "quadrupole_splitting_mm_per_s": -0.05, "Vzz_1e21_V_per_m2": -0.47, "asymmetry": 0, "Vzz_axis": "along c"}}}, "ground_state": {"method": "r²SCAN", "program": "dft", "energy_above_hull_meV_per_atom": 18, "magnetic_order": "none"}, "notes_on_the_results": {"notes": ["The parameters are for atoms at rest. Velocities are for the γ ray of 77.3 keV. The splitting has the sign of eQVzz, for the ground level's tabulated quadrupole moment Q of +547 mb (Stone, IAEA, INDC(NDS)-0833, 2021).", "At Au the isomer shift comes out as −0.21 mm/s.", "By Löwdin's projections in the DFT code, Au's d orbitals hold 9.75 electrons, and dxy + dx²−y² − (dxz + dyz)/2 − dz² is 0.00, with z along the axis of Vzz. These counts move charge from anions to cations, so they compare only between sites with like neighbours, and to about 0.03 electron. A positive imbalance makes Vzz more positive, but uneven p orbitals, which aren't counted, often outweigh it.", "The isomer shift is against a source in Pt, from the density at the nucleus by a straight line that is fitted to the measured shifts of 12 sites. It misses those by nearly a fifth of their range, so the shift isn't given as a value.", "The remaining notes are on the crystal's structure and ground state.", "Another structure of this formula, one from Alexandria in space group C2/m, lies 11 meV per atom below the crystal."]}, "run_times": {"this_property": ["r²SCAN single point with electric field gradients (3 atoms, 19,773 k-points): 68 s on 4 vCPUs (Intel Xeon).", "r²SCAN single point with electric field gradients on a coarser k-mesh as a check (3 atoms, 8,000 k-points): 24 s on 4 vCPUs (Intel Xeon).", "r²SCAN single point (3 atoms, 4,096 k-points): 32 s on 4 vCPUs (Intel Xeon).", "Together these used 8.3 vCPU-minutes."]}}